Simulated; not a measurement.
{"property": "energy of a planar fault in a random alloy", "host": "GaN", "host_structure": "wurtzite", "alloy": "Ga(1−x)Al(x)N at x = 0.5", "fault": "I2 stacking fault on (0 0 0 1)", "series": ["The I2 stacking fault on (0 0 0 1) in wurtzite Ga(1−x)Al(x)N"], "definition": "The energy is the excess over the same cell before it slips, for each unit of area. It's the mean over six planes, each slipped in turn in its three directions, with no atoms changing places, and so with no segregation. The alloy is taken as random, in the host's structure, and needn't be stable so.", "method": "r²SCAN, with plane waves and PAW, in a leaning periodic cell of 144 atoms with no vacuum, and one fault in its 15 Å. The cell is a special quasirandom one of our own making, with as many guests in each plane, annealed so that their pairs, and the changes in those on slipping, are near a random alloy's. Its volume and c/a and atoms were relaxed. After each slip the atoms and the cell's height relaxed again. The plane waves faded out smoothly about a cutoff of 510 eV, with Gaussian smearing of 0.02 eV, and energies are taken to zero width. It was relaxed on 2×2×1 k-points, and its energy is on 3×3×2. The DFT code's search for lower electronic states ran on each final structure, and included magnetic ones. HSE06 and PBEsol repeated every slip as single points on r²SCAN's structures, at 480 and 480 eV. The structures were scaled by 1.000 for PBEsol, which brings the pure host to that functional's own volume. HSE06 took the coarser mesh, and its energies add r²SCAN's change from that to the finer one. There is no spin–orbit coupling, and no vibration or temperature. r²SCAN took 3 such cells, from different seeds, and the energy is their mean. The other methods took the first alone, and add r²SCAN's change from that to the mean. The details below are the first's.", "known_errors": "The changes from the pure host missed their check against six measured alloys, of Cu, Ag, Ni and Ge. All fell, as measured, but five fell too far, and the median error was 91% (19 mJ/m²). In Cu that can take the energy below zero, where the measured ones stay positive. The one semiconductor was GeSi, whose measured change is within its own error. Real alloys needn't be random. Denser k-meshes moved three metallic alloys' energies by about 2 mJ/m² or less, which is up to a third of a small one. Six pure metals in this short cell were within 3 mJ/m² of their own records, which is 16% for Ag. Dilute cells from different seeds can be alike, and then understate the error.", "fault_energy_mJ_per_m2": {"r2SCAN": 99.0, "HSE06": 118, "PBEsol": 86.5}, "agreement": "The methods agree on the sign. They span 31.5, or 31% of their mean size.", "by_cell_r2SCAN_mJ_per_m2": [98.9, 99.1, 98.8], "by_slip_mJ_per_m2": {"r2SCAN": [94.3, 95.6, 98.8, 97.7, 96.7, 99.4, 98.2, 102, 99.9, 103, 103, 98.2, 98.9, 102, 96.7, 101, 96.4, 97.9], "HSE06": [113, 115, 118, 117, 116, 118, 117, 121, 119, 122, 122, 117, 117, 121, 115, 120, 115, 117], "PBEsol": [81.9, 82.9, 85.2, 84.8, 84.2, 86.2, 86.3, 89.1, 87.7, 89.8, 90.1, 86.2, 86.9, 89.7, 85.3, 88.8, 84.7, 86.0]}, "standard_deviation_of_single_slips_r2SCAN_mJ_per_m2": 2.6, "at_the_fault_r2SCAN": {"on_the_coarser_mesh_mJ_per_m2": 105, "expansion_along_the_normal_ang": 0.027, "bonds_across_a_plane": {"Al–N": {"count": 18.0, "mean_ang": 1.894}, "Ga–N": {"count": 18.0, "mean_ang": 1.948}}}, "before_the_slip_r2SCAN": {"a_ang": 3.144, "c_ang": 5.09, "a_over_the_host's": 0.9874, "bonds_in_the_cell": {"Al–N": {"count": 144.0, "mean_ang": 1.894}, "Ga–N": {"count": 144.0, "mean_ang": 1.946}}, "mean_bader_charges_e": {"Al": 2.5, "Ga": 1.66, "N": -2.08}, "cell_ang": [[9.431, -5.445, 0.0], [0.0, 10.889, 0.0], [0.0, 0.0, 15.27]], "atoms_ang": ["Al 1.569 0.911 0.292", "Ga 3.122 3.625 0.314", "Ga 4.706 0.917 0.318", "Ga 6.297 3.641 0.317", "Ga 7.871 0.905 0.304", "Ga 0.014 9.083 0.313", "Al 1.562 6.345 0.321", "Ga 3.133 -1.816 0.308", "Al 4.711 6.357 0.312", "Al 6.294 -1.830 0.315", "Al 7.871 -4.531 0.295", "Al 0.000 3.612 0.305", "N 1.622 0.876 2.200", "N 3.101 3.602 2.265", "N 4.717 0.967 2.274", "N 6.326 3.615 2.276", "N 7.860 0.964 2.259", "N 0.015 9.076 2.279", "N 1.520 6.331 2.227", "N 3.097 -1.793 2.253", "N 4.699 6.344 2.198", "N 6.285 -1.810 2.204", "N 7.874 -4.588 2.196", "N 0.035 3.639 2.204", "Al 3.132 1.813 2.859", "Ga 4.705 4.526 2.870", "Al 6.293 1.822 2.861", "Al 7.877 4.528 2.847", "Al 0.001 7.270 2.858", "Al 1.567 -0.897 2.864", "Ga 3.123 7.257 2.865", "Ga 4.705 -0.895 2.862", "Ga 6.292 -3.645 2.842", "Ga 7.869 -0.895 2.848", "Ga 0.022 1.800 2.838", "Al 1.567 4.539 2.840", "N 3.101 1.837 4.761", "N 4.673 4.558 4.830", "N 6.312 1.789 4.755", "N 7.902 4.516 4.743", "N -0.022 7.281 4.765", "N 1.580 -0.904 4.776", "N 3.174 7.287 4.820", "N 4.668 -0.927 4.808", "N 6.255 -3.658 4.790", "N 7.860 -0.875 4.800", "N 0.042 1.789 4.792", "N 1.610 4.528 4.734", "Al 1.588 0.892 5.398", "Al 3.128 3.621 5.396", "Ga 4.699 0.917 5.403", "Ga 6.294 3.630 5.386", "Al 7.867 0.922 5.382", "Al 0.019 9.078 5.371", "Ga 1.572 6.349 5.404", "Al 3.123 -1.811 5.415", "Al 4.704 6.356 5.415", "Ga 6.277 -1.817 5.419", "Ga 7.866 -4.548 5.401", "Ga 0.021 3.632 5.399", "N 1.612 0.880 7.302", "N 3.097 3.595 7.306", "N 4.667 0.887 7.356", "N 6.288 3.630 7.329", "N 7.866 0.915 7.276", "N 0.049 9.101 7.271", "N 1.617 6.322 7.359", "N 3.133 -1.815 7.330", "N 4.711 6.396 7.315", "N 6.245 -1.826 7.374", "N 7.829 -4.507 7.348", "N 0.046 3.654 7.344", "Al 3.130 1.810 7.947", "Ga 4.691 4.542 7.934", "Ga 6.277 1.799 7.950", "Ga 7.880 4.537 7.950", "Ga 0.017 7.272 7.943", "Al 1.580 -0.902 7.931", "Al 3.147 7.272 7.928", "Al 4.690 -0.910 7.941", "Al 6.273 -3.628 7.940", "Ga 7.863 -0.906 7.950", "Ga 0.023 1.812 7.952", "Al 1.589 4.534 7.962", "N 3.132 1.813 9.862", "N 4.672 4.503 9.886", "N 6.257 1.782 9.894", "N 7.899 4.510 9.896", "N 0.037 7.292 9.899", "N 1.523 -0.871 9.841", "N 3.102 7.248 9.827", "N 4.702 -0.862 9.840", "N 6.290 -3.641 9.829", "N 7.912 -0.922 9.897", "N 0.049 1.838 9.904", "N 1.578 4.536 9.872", "Al 1.580 0.910 10.488", "Al 3.122 3.611 10.479", "Al 4.692 0.916 10.482", "Ga 6.287 3.623 10.505", "Ga 7.874 0.913 10.517", "Al 0.019 9.080 10.504", "Al 1.571 6.343 10.466", "Ga 3.121 -1.806 10.473", "Ga 4.699 6.351 10.478", "Ga 6.283 -1.809 10.475", "Ga 7.878 -4.533 10.506", "Al 0.027 3.628 10.491", "N 1.574 0.904 12.400", "N 3.137 3.585 12.380", "N 4.713 0.958 12.388", "N 6.335 3.615 12.456", "N 7.863 0.948 12.468", "N 0.009 9.080 12.414", "N 1.527 6.366 12.365", "N 3.098 -1.787 12.426", "N 4.709 6.353 12.419", "N 6.281 -1.816 12.416", "N 7.903 -4.563 12.462", "N -0.001 3.576 12.387", "Al 3.134 1.804 13.008", "Ga 4.714 4.516 13.038", "Al 6.282 1.818 13.025", "Al 7.881 4.527 13.035", "Al 0.007 7.279 13.023", "Al 1.552 -0.888 13.019", "Ga 3.117 7.261 13.044", "Ga 4.705 -0.885 13.036", "Ga 6.299 -3.640 13.065", "Ga 7.872 -0.910 13.048", "Al 0.021 1.802 13.038", "Ga 1.564 4.535 13.026", "N 3.104 1.797 14.909", "N 4.703 4.572 14.985", "N 6.286 1.818 14.916", "N 7.870 4.579 14.931", "N 0.047 7.250 14.924", "N 1.575 -0.859 14.914", "N 3.132 7.213 14.998", "N 4.754 -0.929 14.984", "N 6.286 -3.637 15.023", "N 7.861 -0.960 15.002", "N 0.007 1.816 14.957", "N 1.522 4.559 14.981"]}, "run_times": ["r²SCAN relaxation of the perfect crystal, in the DFT code (4 atoms): 12 s on 8 vCPUs (AMD EPYC).", "r²SCAN relaxation and single point of the perfect alloy, in the DFT code, 3 runs (144 atoms): 263 to 537 s each on 16 vCPUs (AMD EPYC).", "r²SCAN relaxation and single point of the alloy, slipped on one plane, in the DFT code, 54 runs (144 atoms): 227 to 506 s each on 16 vCPUs (AMD EPYC).", "HSE06 single points on r²SCAN's structures, in the DFT code (144 atoms): 144 s on one H200.", "PBEsol search for the perfect crystal's volume, in the DFT code (4 atoms): 4 s on 8 vCPUs (AMD EPYC).", "PBEsol single points on r²SCAN's structures, in the DFT code, 19 runs (144 atoms): 95 to 134 s each on 16 vCPUs (AMD EPYC)."]}